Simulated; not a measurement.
{"formula": "Bi3AlSb2O11", "space_group": "Pc", "property": "band gap", "method": {"name": "HSE06, without phonons or spin–orbit coupling, but for the values that name the coupling", "program": "dft", "known_error": "In our tests on 56 compounds of Tl, Pb or Bi, HSE06 without spin–orbit coupling missed the measured gap by 0.5 eV on average, and was usually too wide."}, "notes": ["HSE06's band edges were sought on its k-mesh, at points where the ground state's bands lie at or near their edges, and where its own levels pointed to a narrower gap. So a place that symmetry doesn't fix is usually taken from those bands, and is only rough.", "The change that spin–orbit coupling makes to the gap is from HSE06 made self-consistent with it.", "HSE06's band edges weren't searched for again with the coupling, so its gap with that may really be narrower.", "In our tests on 16 gaps under 4 eV, HSE06 with the coupling was 0.2 eV narrower than measured on average, and it can be 1 eV narrower in an ionic crystal.", "Coordinates of k are in the reciprocal axes of the conventional cell."], "caution": "The crystal's structure or ground state is in some doubt; see the notes after the results.", "structure": {"cell": {"a": 9.433, "b": 9.49, "c": 13.389, "beta": 134.95}, "sites": [["Bi", "2a", 0, -0.0121, 0], ["Bi", "2a", 0.029, 0.3617, 0.1106], ["Bi", "2a", 0.2232, 0.0876, 0.3558], ["Bi", "2a", 0.4763, 0.486, 0.9782], ["Bi", "2a", 0.6971, 0.1396, 0.1065], ["Bi", "2a", 0.9997, 0.397, 0.3561], ["Al", "2a", 0.1549, 0.2556, 0.7386], ["Al", "2a", 0.3287, 0.2491, 0.07], ["Sb", "2a", 0.4868, 0.409, 0.7302], ["Sb", "2a", 0.4869, 0.0914, 0.7299], ["Sb", "2a", 0.6446, 0.2518, 0.3855], ["Sb", "2a", 0.8476, 0.2464, 0.7378], ["O", "2a", 0.0489, 0.2463, 0.9474], ["O", "2a", 0.2008, 0.348, 0.3356], ["O", "2a", 0.2722, 0.0981, 0.7267], ["O", "2a", 0.2848, 0.4082, 0.7385], ["O", "2a", 0.3237, 0.0414, 0.0714], ["O", "2a", 0.3369, 0.4588, 0.0711], ["O", "2a", 0.3506, 0.2505, 0.5922], ["O", "2a", 0.3475, 0.2574, 0.2227], ["O", "2a", 0.3626, 0.2587, 0.9457], ["O", "2a", 0.6277, 0.2493, 0.5246], ["O", "2a", 0.6171, 0.244, 0.2223], ["O", "2a", 0.6298, 0.2495, 0.8686], ["O", "2a", 0.6492, 0.0394, 0.3903], ["O", "2a", 0.6544, 0.4616, 0.3918], ["O", "2a", 0.6992, 0.407, 0.7284], ["O", "2a", 0.704, 0.0875, 0.7334], ["O", "2a", 0.7866, 0.3557, 0.1289], ["O", "2a", 0.9395, 0.2414, 0.5275], ["O", "2a", 0.9887, 0.1412, 0.1309], ["O", "2a", 0.984, 0.1525, 0.3352], ["O", "2a", 1.0029, 0.3877, 0.7416], ["O", "2a", 1.0153, 0.1124, 0.7441]], "relaxed_in": "r²SCAN", "starting_structure": "a calculated one from the Materials Project"}, "values": {"band_gap_eV": 4.29, "gap_type": "indirect", "valence_top_at": "zone-boundary point k = (0.5, 0.5, −1)", "conduction_bottom_at": "zone-boundary point k = (0.5, 0, −1)", "least_direct_gap_eV": 4.36, "least_direct_gap_at": "near k = (0.11, 0, 0.36)", "band_gap_with_spin_orbit_eV": 3.88, "gap_type_with_spin_orbit": "direct, or nearly so", "least_direct_gap_with_spin_orbit_eV": 3.88}, "ground_state": {"method": "r²SCAN", "program": "dft", "energy_above_hull_meV_per_atom": 5, "band_gap_eV": 3.46, "band_gap_with_spin_orbit_eV": 3.1, "magnetic_order": "none"}, "notes_on_the_results": {"notes": ["The remaining notes are on the crystal's structure and ground state.", "The ground state's band edges weren't searched for again with spin–orbit coupling, so its gap with that may be too wide."]}, "run_times": {"this_property": ["HSE06 single point with band energies, 2 runs (68 atoms): 52 s (4 k-points, bands at 2 k-points) and 3.0 min (8 k-points, bands at 6 k-points) on 32 vCPUs (AMD EPYC).", "HSE06+SOC single point with band energies (68 atoms, 4 k-points, bands at 2 k-points): 6.8 min on 32 vCPUs (Intel Xeon).", "Together these used 5.7 vCPU-hours."]}}